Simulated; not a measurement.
{"formula": "LaIrPdSn2", "space_group": "P4/nmm", "property": "relaxed structure and formation energy", "method": {"name": "r²SCAN", "program": "dft", "known_error": "On alloys and other crystals with few anions or none in our tests, it missed measured formation enthalpies by 0.05 eV per atom and volumes by 1.5% on average. Its competing phases and elements may have used any of our builds. Put on one zero, their energies agreed within 0.13 meV per atom in nine of ten, but about one magnetic run in fifty ended in another state."}, "notes": ["A learned potential took the relaxation's first steps, and DFT finished it. No distortion of lower symmetry was looked for, except any that an order of spins or orbitals brings, so the crystal may be unstable against one.", "The values with spin–orbit coupling rest on a further run, with no atom moved. All the others leave it out.", "The hull is built from a list of measured and predicted phases of these elements, in the same method. Most of those were relaxed by a learned potential and then loosely by DFT, which in a few left the potential's cell as it was.", "In our tests the cohesive energies of 22 transition metals missed by 0.4 eV per atom on average, and a compound carries its elements' errors in proportion.", "The states at the Fermi level are averaged over about 0.1 eV.", "A label such as Sn1 counts that element's sites, in the structure's order.", "The formation energy is relative to double hcp La, fcc Ir, fcc Pd (ferromagnetic in r²SCAN, unlike the real metal; the moments lower that metal by about 10 meV per Pd atom) and grey Sn.", "r²SCAN puts grey tin, the reference for Sn, about 0.1 eV per atom too far below white tin, the metal (against the real difference in Mehl et al., arXiv:2010.07168). So a metal's formation energy can be about 0.1 eV too high for each Sn atom, as our fit to measured intermetallics also finds, with a wide scatter. That changes its energy above the hull only where elemental Sn is a competing phase."], "values": {"formation_energy_eV_per_atom": -0.791, "energy_above_hull_meV_per_atom": 0, "cohesive_energy_eV_per_atom": 5.13, "band_gap_eV": 0.0, "states_at_fermi_level_per_eV_per_atom": 0.57, "unenhanced_sommerfeld_coefficient_mJ_per_K2_per_mol_of_atoms": 1.34, "density_g_per_cm3": 9.99, "volume_Å3_per_atom": 22.44, "magnetic_order": "none", "formation_energy_with_spin_orbit_eV_per_atom": -0.784, "band_gap_with_spin_orbit_eV": 0.0, "states_at_fermi_level_with_spin_orbit_per_eV_per_atom": 0.6, "dimensions_of_bonding": 3, "is_polar": false, "nearest_neighbours_Å": {"Ir–Sn": 2.58, "Pd–Sn": 2.67, "La–Sn": 3.48}, "neighbours": {"La": "8 Sn (4 at 3.48 and 4 at 3.52 Å), 4 Ir at 3.50 Å and 4 Pd at 3.52 Å [1 more Sn at 4.01 Å]", "Ir": "5 Sn (1 at 2.58 and 4 at 2.67 Å) and 4 La at 3.50 Å", "Pd": "4 Sn at 2.67 Å, 4 Pd at 3.26 Å and 4 La at 3.52 Å", "Sn1": "4 Ir at 2.67 Å, 4 Sn at 3.26 Å and 4 La at 3.48 Å [distorted cuboctahedron]", "Sn2": "1 Ir at 2.58 Å, 4 Pd at 2.67 Å and 4 La at 3.52 Å [1 more La at 4.01 Å]"}, "lowest_mixture_of_other_formulas": [{"formula": "LaIr2Sn2", "space_group": "P4/nmm", "share_of_atoms": 0.5, "formation_energy_eV_per_atom": -0.68, "structure_is_by_analogy": true}, {"formula": "LaPd2Sn2", "space_group": "P4/nmm", "share_of_atoms": 0.5, "formation_energy_eV_per_atom": -0.861, "structure_is_by_analogy": true}], "energy_above_that_mixture_meV_per_atom": -21}, "structure": {"origin_choice": 2, "cell": {"a": 4.613, "c": 10.542}, "sites": [["La", "2c", 0.25, 0.25, 0.2527], ["Ir", "2c", 0.25, 0.25, 0.6282], ["Pd", "2a", 0.75, 0.25, 0], ["Sn", "2b", 0.75, 0.25, 0.5], ["Sn", "2c", 0.25, 0.25, 0.8726]], "relaxed_in": "r²SCAN", "before_relaxation": {"source": "a calculated one from the Open Quantum Materials Database", "space_group": "P4/nmm", "origin_choice": 2, "cell": {"a": 4.647, "c": 10.57}, "sites": [["La", "2c", 0.25, 0.25, 0.2514], ["Ir", "2c", 0.25, 0.25, 0.6278], ["Pd", "2a", 0.75, 0.25, 0], ["Sn", "2b", 0.75, 0.25, 0.5], ["Sn", "2c", 0.25, 0.25, 0.8728]]}}, "notes_on_the_results": {"notes": ["Another structure of this formula, one from OQMD in space group P2_1/m, is level with the crystal, and has nearly the same volume.", "No lower state came from starting with parallel or opposed spins."]}, "run_times": {"relaxation_and_ground_state": ["The learned potential PET-MAD, first guess at the structure, which DFT may not use (10 atoms): 12 s on 4 vCPUs (AMD EPYC).", "r²SCAN single point, 9 runs: from 11 s (10 atoms, 144 k-points, light settings) to 38 s (20 atoms, 72 k-points, spin-polarised, light settings) on 4 vCPUs (AMD EPYC), summing to 3.2 min.", "r²SCAN single point, 2 runs (20 atoms, 72 k-points, spin-polarised, light settings): 20 to 29 s each on 16 vCPUs (AMD EPYC).", "r²SCAN relaxation (10 atoms, 192 k-points, 5 steps): 10 s on 16 vCPUs (AMD EPYC).", "r²SCAN single point with band energies (10 atoms, 196 k-points, bands at 121 k-points): 11 s on 16 vCPUs (AMD EPYC).", "r²SCAN single point with density of states (10 atoms, 147 k-points, 1,176-point k-mesh for the density of states): 15 s on 16 vCPUs (AMD EPYC).", "r²SCAN+SOC single point with density of states (10 atoms, 147 k-points, 1,176-point k-mesh for the density of states): 47 s on 16 vCPUs (AMD EPYC).", "Together these used 49 vCPU-minutes."]}}